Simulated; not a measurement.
{"title": "On fluorinated α-Al₂O₃(0001), with 15.3 F per nm², one Al atom takes 2 NMe₃", "sort": "ligand addition", "process": "A model of a step in thermal atomic layer etching. Materials and reagents are varied systematically, so this pair needn't be a known or workable etch.", "surface": "fluorinated α-Al₂O₃(0001), with 15.3 F per nm². The reacting atom is one of the top Al atoms, chosen for its bonds to F. It starts with 3 O and 3 F as neighbours, of which no F is terminal.", "notation": "Each energy is that of its equation's right side less the left, so it's negative where energy is released. What isn't in square brackets is a gas. NMe₃ is trimethylamine.", "series": [{"series": "On fluorides and fluorinated surfaces, a metal atom takes 2 NMe₃", "what_changes": "the surface", "here": "fluorinated α-Al₂O₃(0001), with 15.3 F per nm²"}, {"series": "On fluorinated α-Al₂O₃(0001), with 15.3 F per nm², one Al atom takes 2 of a neutral base", "what_changes": "the ligand", "here": "NMe₃"}, {"series": "On fluorinated α-Al₂O₃(0001), with 15.3 F per nm², one Al atom takes one NMe₃ after another", "what_changes": "their number", "here": 2}], "method": {"slab": "The slab was cut from the bulk crystal, with 4 Al–O₃–Al layers, of which the lowest is held. Each outer Al and its three O were replaced by three F. Its back has the same ending, which is held too. For this record DFT relaxed all but the 28 held atoms of the slab's 126 (Al₄₂O₄₂F₄₂), in a periodic cell of 12.58 by 12.58 Å at 120° (1.37 nm²) that is 25 Å high.", "dft": "Plane-wave PAW DFT in our DFT code, with a cutoff of 570 eV (around which the plane waves fade out), the Γ point alone, Gaussian smearing of 0.02 eV and a dipole correction. Each gas is one molecule in a box, at the same cutoff. Structures were converged on r²SCAN+rVV10's own forces, to 0.03 eV/Å unless a doubt says otherwise, by our optimiser, in which a learned potential only chooses the next point. Each energy is then a single point with a search for lower electronic states, magnetic ones included. The values in HSE06-D3(BJ), rev-vdW-DF2, RPBE and ωB97M-V are such single points on r²SCAN+rVV10's structures, and not those methods' own minima or saddles. RPBE has no dispersion term, so can put a state that dispersion binds, as it does a large adsorbed molecule, far too high.", "search": "Each changed surface was searched with the potential PET-MAD-S 1.6, learned from r²SCAN without spin, with D3(BJ) added, in 480 relaxations from random starts, short hot dynamics, ligands placed anew and hops of anions. Only forms in which every ligand is whole and bonded to the reacting atom, and no other metal atom has moved by over 1.6 Å, were counted. Those counts include a deeper search, from new starts and with more moves of anions, for the surface without its Al atom and 3 F. The vacancy was also searched without the limit on moves, which gained 0.1 eV at most. Molecules' shapes and spins were searched with the learned potential OrbMol-v2. DFT relaxed the lowest one or few of each, and its own lowest is given. A lower form may exist."}, "known_errors": ["This sort of step hasn't been checked against measurements on surfaces.", "A search with twice the effort and another seed led DFT to a form of one of the changed surfaces over 0.1 eV lower in 11 of 46 repeated cases (by up to 1.33 eV). Those repeats were made without any deeper search. On halides, slabs with 1.5 to 2.1 times the atoms changed 12 cases' energies by 0.076 eV on average (2.1% of their mean size), and by at most 0.22. VASP, on the same structures and where it found the same total moments, changed 26 cases' energies by 0.035 eV on average (1.3% of their mean size), and by at most 0.18. A finer k-mesh changed 24 cases' energies by 0.007 eV on average (0.2% of their mean size), and by at most 0.08.", "With two or more ligands on the atom, one search alone can miss a far lower form. ", "Molecules and crystals passed our check of the changes between like cases, against measured or tabulated enthalpies, which include the vibrations that these energies lack. r²SCAN+rVV10's mean errors, with their shares of the enthalpies' mean size, were 0.17 eV (5%) for 19 sublimations of halides, 0.10 eV (9%) for 13 gaseous dimers and adducts, 0.31 eV (33%) for 9 gas reactions that each exchange two to four F for Cl (half of it from InF₃ alone) and 0.33 eV (35%) for 4 reactions that form gaseous acetylacetonates. In the first two groups its values mostly lie above the enthalpies. On r²SCAN+rVV10's structures the four shares were 4, 8, 50 and 52% in HSE06-D3(BJ); 11, 10, 39 and 46% in rev-vdW-DF2; 43, 42, 41 and 53% in RPBE; 4, 5, 35 and 24% in ωB97M-V.", "Energies are electronic ones, extrapolated to no smearing, with no zero-point, thermal or entropy terms and no spin–orbit coupling. They hold for this slab and coverage, and the slab's size wasn't varied for this case.", "These are differences between minima. No barrier was calculated, nor any decomposition of the ligands, and each gas is the one written molecule, though some would condense or form larger ones."], "doubts": ["Its metal atoms are sixfold, under a closed layer of bridging F, so it's probably far less reactive than a rough fluorinated surface."], "values": [{"quantity": "energy for the atom to leave as its plain halide", "definition": "[the starting surface] → [the surface without its Al atom and 3 F] + AlF₃", "eV": {"r²SCAN+rVV10": 4.86, "HSE06-D3(BJ)": 4.6, "rev-vdW-DF2": 4.01, "RPBE": 2.45, "ωB97M-V": 4.67}, "agreement": "The 4 methods with dispersion agree on the sign, and span 0.85 eV, or 17% of r²SCAN+rVV10's value. RPBE, without dispersion, has the same sign as r²SCAN+rVV10."}, {"quantity": "energy of the whole removal from this site", "definition": "[the starting surface] + 2 NMe₃ → [the surface without its Al atom and 3 F] + AlF₃(NMe₃)₂", "eV": {"r²SCAN+rVV10": 1.64, "HSE06-D3(BJ)": 1.67, "rev-vdW-DF2": 1.2, "RPBE": 0.56, "ωB97M-V": 1.56}, "agreement": "The 4 methods with dispersion agree on the sign, and span 0.47 eV, or 29% of r²SCAN+rVV10's value. RPBE, without dispersion, has the same sign as r²SCAN+rVV10."}], "notes": ["In 144 relaxations, from the site as it was prepared, the potential found no minimum for the Al atom with 1 NMe₃ on it, or for a state on the way to it. Most often a ligand was no longer bonded to the reacting atom. So the values that need it aren't given.", "In 144 relaxations, from the site as it was prepared, the potential found no minimum for the Al atom with 2 NMe₃ on it, or for a state on the way to it. Most often a ligand was no longer bonded to the reacting atom. So the values that need it aren't given."], "states": {"about": "All of these are r²SCAN+rVV10's, unless a key names another method. An atom's number is its place in the cell, and a bonded neighbour is any atom within about 1.3 times the sum of the covalent radii. A slab's gap and edges are those of the whole thin slab at its k-points, surface states and underside included, so they aren't the material's own. Where a molecule has no bound empty level, its LUMO is a state of its box. The dipole is the whole cell's, and is positive where its positive end is on top. Numbers differ from state to state. Positions are those of the reacting atom, its ligands and their bonded neighbours, or of the atoms around a vacancy, with the vacuum along +z.", "each": [{"state": "the starting surface", "formula": "Al₄₂O₄₂F₄₂", "bonded_neighbours_Å": {"Al104": "F113 1.76, F116 1.76, F120 1.76, O79 1.92, O74 1.92, O73 1.92"}, "bonds_that_tie_it_to_the_surface_Å": {"Al104": [1.76, 1.76, 1.76, 1.92, 1.92, 1.92]}, "bader_charges_e": {"Al104": 2.62}, "gap_eV": {"r²SCAN+rVV10": 7.71, "HSE06-D3(BJ)": 8.7}, "band_edges_from_the_vacuum_eV": {"r²SCAN+rVV10": {"highest_filled": -9.32, "lowest_empty": -1.61}, "HSE06-D3(BJ)": {"highest_filled": -10.19, "lowest_empty": -1.5}}, "dipole_e_Å": -0.04, "positions_Å": "O73 1.11 0.96 10.24; O74 0.28 -1.44 10.24; O79 -1.39 0.48 10.24; Al104 0.00 0.00 11.48; F113 1.52 -0.31 12.31; F116 -1.03 -1.15 12.31; F120 -0.49 1.47 12.31"}, {"state": "NMe₃", "formula": "C₃H₉N", "bader_charges_e": {"N1": -1.03}}, {"state": "the surface without its Al atom and 3 F", "formula": "Al₄₁O₄₂F₃₉", "bonded_neighbours_Å": {"O74": "Al96 1.75, Al70 1.79, Al62 1.88", "O79": "Al92 1.75, Al69 1.79, Al62 1.88", "O73": "Al95 1.75, Al67 1.79, Al62 1.88", "Al96": "O74 1.75, O78 1.82, O83 1.86, F112 1.85, F118 1.86", "Al92": "O79 1.75, O76 1.82, O82 1.86, F106 1.85, F116 1.86", "Al95": "O73 1.75, O81 1.82, O88 1.86, F115 1.85, F111 1.86", "F116": "Al103 1.78, Al92 1.86", "F111": "Al99 1.78, Al95 1.86"}, "gap_eV": {"r²SCAN+rVV10": 6.72, "HSE06-D3(BJ)": 7.78}, "dipole_e_Å": 0.28, "positions_Å": "O73 7.45 11.89 10.23; O74 6.58 9.39 10.23; O79 4.84 11.39 10.23; Al92 4.46 12.93 10.98; Al95 8.96 11.46 10.98; Al96 5.44 8.29 10.98; F111 8.82 12.80 12.26; F116 3.37 12.13 12.26"}, {"state": "AlF₃(NMe₃)₂", "formula": "AlC₆H₁₈N₂F₃", "bonded_neighbours_Å": {"Al1": "F2 1.69, F4 1.69, F3 1.69, N5 2.09, N18 2.09"}, "bader_charges_e": {"Al1": 2.6, "F2": -0.89, "F3": -0.89, "F4": -0.89, "N5": -1.15, "N18": -1.15}, "homo_lumo_gap_eV": {"r²SCAN+rVV10": 6.76, "HSE06-D3(BJ)": 7.27}, "positions_Å": "Al1 9.55 9.58 9.54; F2 10.84 8.48 9.44; F3 8.38 9.39 10.75; F4 9.43 10.85 8.44; N5 10.67 10.79 10.82; C6 11.03 10.03 12.03; C7 9.88 11.97 11.20; C8 11.90 11.22 10.12; H9 10.12 9.71 12.53; H10 11.63 10.65 12.71; H11 11.61 9.15 11.73; H12 9.61 12.52 10.30; H13 8.97 11.64 11.70; H14 10.46 12.62 11.87; H15 12.50 11.86 10.78; H16 11.62 11.77 9.23; H17 12.47 10.34 9.84; N18 8.42 8.36 8.27; C19 8.26 7.03 8.88; C20 9.12 8.23 6.98; C21 7.10 8.97 8.06; H22 7.67 6.38 8.23; H23 9.24 6.59 9.05; H24 7.75 7.14 9.84; H25 8.54 7.59 6.30; H26 9.24 9.22 6.54; H27 10.10 7.79 7.15; H28 6.49 8.35 7.39; H29 7.23 9.96 7.61; H30 6.60 9.08 9.02"}, {"state": "AlF₃", "formula": "AlF₃", "bonded_neighbours_Å": {"Al1": "F4 1.63, F3 1.63, F2 1.63"}, "bader_charges_e": {"Al1": 2.6, "F4": -0.87}}]}, "run_times": ["r²SCAN+rVV10 relaxation in our DFT code, with the learned potential PET-MAD choosing the steps, 3 runs (122 to 126 atoms): 31 to 53 s each on 16 vCPUs (AMD EPYC).", "r²SCAN+rVV10 single point in our DFT code, with a search for lower electronic states, 3 runs (122 to 126 atoms): 44 to 105 s each on 16 vCPUs (AMD EPYC, Intel Xeon).", "search for low forms with the learned potential PET-MAD and D3(BJ), 5 runs (122 to 126 atoms): 565 to 4,270 s each on 16 vCPUs (AMD EPYC, Intel Xeon).", "search for low forms with the learned potential PET-MAD and D3(BJ) (126 atoms): 1,660 s on 32 vCPUs (Intel Xeon).", "rev-vdW-DF2 single point in our DFT code, with a search for lower electronic states, 3 runs (122 to 126 atoms): 33 to 85 s each on 16 vCPUs (AMD EPYC, Intel Xeon).", "RPBE single point in our DFT code, with a search for lower electronic states, 3 runs (122 to 126 atoms): 27 to 36 s each on 16 vCPUs (AMD EPYC).", "HSE06-D3(BJ) single point in our DFT code, with a search for lower electronic states, 3 runs (122 to 126 atoms): 11 to 13 s each on one H200.", "ωB97M-V single point in our DFT code, with a search for lower electronic states, 3 runs (122 to 126 atoms): 25 to 26 s each on one H200.", "search for a molecule's low forms with the learned potential OrbMol-v2, 3 runs (4 to 30 atoms): 15 to 130 s each on 8 vCPUs (AMD EPYC).", "r²SCAN+rVV10 relaxation of a molecule in our DFT code, with the learned potential OrbMol-v2 choosing the steps, 3 runs (4 to 30 atoms): 13 to 36 s each on 16 vCPUs (AMD EPYC).", "r²SCAN+rVV10 single point of a molecule in our DFT code, with a search for lower electronic states, 2 runs (4 to 13 atoms): 29 to 40 s each on 8 vCPUs (AMD EPYC).", "rev-vdW-DF2 single point of a molecule in our DFT code, with a search for lower electronic states, 2 runs (4 to 13 atoms): 18 to 22 s each on 8 vCPUs (AMD EPYC).", "RPBE single point of a molecule in our DFT code, with a search for lower electronic states, 2 runs (4 to 13 atoms): 10 to 11 s each on 8 vCPUs (AMD EPYC).", "HSE06-D3(BJ) single point of a molecule in our DFT code, with a search for lower electronic states, 2 runs (4 to 13 atoms): 20 to 30 s each on 8 vCPUs (AMD EPYC).", "ωB97M-V single point of a molecule in our DFT code, with a search for lower electronic states, 2 runs (4 to 13 atoms): 63 to 89 s each on 8 vCPUs (AMD EPYC).", "r²SCAN+rVV10 single point of a molecule in our DFT code, with a search for lower electronic states (30 atoms): 48 s on 16 vCPUs (AMD EPYC).", "rev-vdW-DF2 single point of a molecule in our DFT code, with a search for lower electronic states (30 atoms): 25 s on 16 vCPUs (AMD EPYC).", "RPBE single point of a molecule in our DFT code, with a search for lower electronic states (30 atoms): 13 s on 16 vCPUs (AMD EPYC).", "HSE06-D3(BJ) single point of a molecule in our DFT code, with a search for lower electronic states (30 atoms): 22 s on one H200.", "ωB97M-V single point of a molecule in our DFT code, with a search for lower electronic states (30 atoms): 22 s on one H200."]}